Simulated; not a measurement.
{"formula": "K2AgPaSe4", "space_group": "P2/m", "property": "effective masses", "method": {"name": "r²SCAN+rVV10 without spin–orbit coupling or phonons, as the bare bands' conductivity masses, averaged over each edge's carriers at 300 K", "program": "The DFT code and BoltzTraP2 26.3.1"}, "notes": ["A carrier's mass is the harmonic mean over directions.", "The distance to the next band is the least at one k-point, among the states within 0.1 eV of the edge.", "Values are capped at 50 mₑ. A heavier mass is only rough, and the interpolation's noise can make it far too light.", "In reality an actinide's 5f bands are much changed by spin–orbit coupling and by correlation, which are left out, so the figures for any edge that is made of them are only a rough guide.", "Coordinates of k are in the reciprocal axes of the conventional cell.", "The remaining notes are on the crystal's structure and ground state.", "Few compounds of Pa have been made, so a missing competing phase is likelier than usual.", "r²SCAN+rVV10 puts Cu's and Ag's filled d levels too high, so such a compound's gap is typically 0.6 to 1.1 eV too narrow, and can close.", "With spin–orbit coupling a gap in r²SCAN+rVV10 is usually too narrow, so it needn't be nearer the real one than the gap without."], "caution": "Some of these results are doubtful; see the notes after them.", "values": {"electron_mass_mₑ": 10, "electron_masses_by_direction_mₑ": {"along b": 3.7, "at 13° from [101]": "over 50", "at 5° from [10−1]": "over 50"}, "electron_density_of_states_mass_mₑ": 13, "effective_density_of_conduction_states_at_300_K_per_cm3": 1.1e+21, "conduction_bottom_at": "zone-boundary point k = (0.5, 0.5, −0.5)", "distance_to_the_next_conduction_band_eV": 0.03, "hole_mass_mₑ": 1.0, "hole_masses_by_direction_mₑ": {"at 6° from a": 0.62, "along b": 1.0, "at 6° from the normal to the ab plane": 3.5}, "hole_density_of_states_mass_mₑ": 1.4, "effective_density_of_valence_states_at_300_K_per_cm3": 4.1e+19, "valence_top_at": "zone-boundary point k = (0, 0, 0.5)", "distance_to_the_next_valence_band_eV": 0.22}, "structure": {"cell": {"a": 6.939, "b": 4.27, "c": 7.936, "beta": 108.35}, "sites": [["K", "1a", 0, 0, 0], ["K", "1e", 0.5, 0.5, 0], ["Ag", "1f", 0, 0.5, 0.5], ["Pa", "1g", 0.5, 0, 0.5], ["Se", "2m", 0.2523, 0, 0.704], ["Se", "2n", 0.2746, 0.5, 0.2925]], "relaxed_in": "r²SCAN+rVV10", "starting_structure": "a calculated one from the Alexandria database"}, "ground_state": {"method": "r²SCAN+rVV10", "program": "dft", "energy_above_hull_meV_per_atom": 40, "magnetic_order": "none"}, "notes_on_the_results": {"notes": ["Electrons, whose edge lies at the zone-boundary point k = (0.5, 0.5, −0.5): 3.66 mₑ along b, 52 at 13° from [101] and 190 at 5° from [10−1], with a harmonic mean of 10.1. Their density-of-states mass, with all bands and valleys, is 12.6 mₑ. At the edge's own wavevector, the next band lies 0.09 eV higher. Among the states within 0.1 eV of the edge, that vertical distance falls to about 0.03 eV.", "The gap of these bands, 0.72 eV, is well under HSE06's with spin–orbit coupling, 1.37, so their edges may be other states than the real ones, or have other shapes."], "on_the_method": {"known_error": "We have no test on bands as narrow as its electrons', whose masses depend strongly on the functional, and whose real carriers often hop as small polarons."}}, "run_times": {"this_property": ["r²SCAN+rVV10 single point with band energies, 5 runs (8 atoms, 100 k-points): from 11 s (bands at 72 k-points) to 27 s (bands at 320 k-points) on 16 vCPUs (Intel Xeon), summing to 86 s.", "BoltzTraP2, band interpolation and Boltzmann transport (8 atoms, 6 bands, 586 irreducible k-points): 7 s on 4 vCPUs (AMD EPYC).", "Together these used 23 vCPU-minutes."]}}